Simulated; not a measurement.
{"formula": "CuI", "space_group": "F-43m", "property": "the optical frequencies, with the atoms that move in each", "method": {"name": "lattice dynamics at Γ, starting from the crystal as relaxed in PBEsol", "program": "our DFT code", "run_in": "PBEsol", "as_run": ["Our DFT code calculated the vibrations at Γ by perturbation theory in PBEsol, for the relaxed crystal."], "in_general": "The harmonic frequencies at the zone centre of the primitive cell are calculated in the ground state's own method and magnetic order, for a metal or an insulator. They leave out the longitudinal shift, anharmonicity and the rest of the zone, so they can't show that a crystal is stable. Against 15 or more crystals' measurements, r²SCAN's and HSE06's highest frequency was typically 2 or 3% off, more if soft. Our DFT code gives the force constants, or VASP the forces on displaced atoms, from which our own scripts take them. The scripts impose the crystal's symmetry and the acoustic sum rule, and find the modes."}, "notes": ["Our DFT code calculated the vibrations at Γ by perturbation theory in PBEsol, for the relaxed crystal."], "structure": {"cell": {"a": 5.94}, "sites": [["Cu", "4a", 0, 0, 0], ["I", "4c", 0.25, 0.25, 0.25]], "relaxed_in": "PBEsol", "starting_structure": "a measured one from the Crystallography Open Database"}, "values": {"lowest_optical_vibration_at_Γ_in_cm⁻¹": 144, "highest_vibration_at_Γ_without_the_longitudinal_shift_in_cm⁻¹": 144}, "notes_on_the_results": {"notes": ["Optical vibrations at Γ in cm⁻¹: 144 (×3). Its kinetic energy is 67% Cu and 33% I. In a polar crystal these are the transverse frequencies.", "Each element's frequency in cm⁻¹, if one of its atoms moved in every primitive cell, all in step, with the other atoms held, as a root mean square over sites and directions: Cu 118 and I 83. The root mean square of all the frequencies at Γ, with the three acoustic ones as zero, is 102 cm⁻¹."]}, "run_times": {"this_calculation": ["Our DFT code, PBEsol DFPT Γ-point phonons with their ground state (2 atoms, 432 k-points): 5 s on 4 vCPUs (Intel Xeon)."]}}